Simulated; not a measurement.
{"property": "binding energies and charge levels of a defect pair", "host": "α-Al₂O₃", "formula": "Al2O3", "space_group": "R-3c", "defect": "C on a site of Al next to C on a site of O", "symbol": "C_Al–C_O", "method": "The defects' values and the gaps are calculated by DFT, and not measured. The main ones are the hybrid HSE06's, with PBE0's and r²SCAN's beside them where those were obtained. The program is the DFT code, a plane-wave PAW code, at 420 eV, with one mean-value k-point in each supercell. In every functional the cell is held at r²SCAN's lattice, and the host's sites and the distances between them are r²SCAN's. At each charge r²SCAN relaxed many starts in the small cell (sites, bonds made or broken, spins and random moves), and the best of those in the main cell. HSE06 then relaxed the best few at the charges that might be stable, with further starts where a carrier might settle on one atom. PBE0, whose gap is wider, relaxed HSE06's lowest states again. Charged cells have Kumagai and Oba's correction (Phys. Rev. B 89, 195205), by our own code, with the static permittivity. Band edges are the perfect crystal's in the same functional, a hybrid's from a coarse mesh plus r²SCAN's change to a fine one, and they aren't shifted to the measured gap. As a check of the size, r²SCAN's lowest structures were relaxed again in the large cell. There is no spin–orbit coupling, dispersion term or vibrational energy. Each run's spin is collinear and fixed. Open shells with no net spin were tried only on dangling bonds in a covalent crystal, or where some moments had turned over by themselves. Holes on separate anions were mostly tried only with parallel spins, so their net spin is undecided.", "known_error": "Against 60 measured levels of pairs, most of them in Si and none a deep one in an oxide, this method's HSE06 missed by 0.09 eV on average and by at most 0.42, so close levels or spins may be in the wrong order, and 14 of the 60 came out metastable or at or beyond a band's edge. Against 18 measured binding energies HSE06 missed by 0.21 eV on average and by at most 0.74, nearly always binding too strongly. Other functionals' values weren't checked against measurements. Levels in wide-gap oxides and nitrides are probably less sure, since they move with the share of exact exchange. The large cell moved about 95% of r²SCAN's levels and bindings by 0.09 eV or less, though it tends to move a layered host's further. Searching 61 defects again, with three times the random moves, found a lower state in HSE06 for 5 of them, by 0.2 to 0.5 eV, and at 7 of 183 stable charges.", "definitions": "The two parts are nearest neighbours of their kinds of site, and an interstitial lies beside its partner or on an atom beside it. A binding energy is the separate parts' energy less the pair's, so it's positive where they attract. At a fixed charge the parts share it in the cheapest way that their counted states allow, which may leave a hole (h⁺) or an electron (e⁻) to the crystal. At a given Fermi level each has its own stable charge, and electrons come and go at that level. A neutral defect is the lowest of its neutral state and its charged ones with their carriers given to the crystal, at the band's edge or self-trapped. Each charge has the lowest sites, shape and spin that were found for it, so a level may join states on unlike sites. Levels are thermodynamic. Stable charges, structures and unlabelled values are HSE06's. A level at or just beyond an edge is of a localised state, and may lie inside the real gap, above all where HSE06's is too narrow. Another functional's values are for the same charges, from its own valence band, and may lie outside its own gap. They're left out where no such state was obtained in it, or its lowest isn't counted. A state isn't counted if a carrier has over 30% of its weight spread on the far half of the atoms, so shallow, hydrogen-like levels are missing, and such a donor or acceptor shows as charged across the gap. Nor is one in which the host breaks down at an extreme charge, by joining its anions with more holes than the parts bring or by further atoms leaving their sites, though most that have a milder charge's shape do count, as do most pairs with v_O at +2. Such states weren't searched in full. A state's energy is its cell's less the perfect cell's, with its electrons exchanged at the valence band's top and no reservoir for its atoms. Its nearest atoms are in Å from its middle. An atom's moment is the spin in its share of the cell, which can be a neighbour's dangling bond's. A small v is a vacancy.", "notes_with_values_in_HSE06_unless_they_name_another_method": ["Some of these results are doubtful; see the notes after them."], "band_gap_eV": {"HSE06": 8.11, "PBE0": 8.86, "r2SCAN": 7.14}, "binding_energies": {"at_fixed_charge": [{"reaction": "C_Al(+1) + C_O(+6) → C_Al–C_O(+7)", "doubt": "Undecided, since in HSE06 it would move by +1.8 eV with the rearranged states that aren't counted.", "binding_eV": {"HSE06": 0.72, "PBE0": 0.7, "r2SCAN": 0.65}}, {"reaction": "C_Al(+1) + C_O(+4) → C_Al–C_O(+5)", "doubt": "Undecided, since in HSE06 it would move by +1.1 eV with the rearranged states that aren't counted.", "binding_eV": {"HSE06": 2.9, "PBE0": 2.89, "r2SCAN": 2.73, "r2SCAN_in_the_large_cell": 2.76}}, {"reaction": "C_Al(+1) + C_O(+3) → C_Al–C_O(+4)", "doubt": "Undecided, since in HSE06 it would move by +0.4 eV with the rearranged states that aren't counted.", "binding_eV": {"HSE06": 3.15, "PBE0": 3.13, "r2SCAN": 3.03, "r2SCAN_in_the_large_cell": 3.06}}, {"reaction": "C_Al(+1) + C_O(+2) → C_Al–C_O(+3)", "binding_eV": {"HSE06": 3.98, "PBE0": 3.98, "r2SCAN": 3.99, "r2SCAN_in_the_large_cell": 4.0}}, {"reaction": "C_Al(+1) + C_O(-1) → C_Al–C_O(0)", "binding_eV": {"HSE06": 4.16, "PBE0": 4.15, "r2SCAN": 4.4, "r2SCAN_in_the_large_cell": 4.42}}, {"reaction": "C_Al(0) + C_O(-1) → C_Al–C_O(-1)", "binding_eV": {"HSE06": 5.39, "PBE0": 5.39, "r2SCAN": 5.38, "r2SCAN_in_the_large_cell": 5.39}}, {"reaction": "C_Al(-1) + C_O(-2) → C_Al–C_O(-3)", "binding_eV": {"HSE06": 4.34, "PBE0": 4.35, "r2SCAN": 4.72, "r2SCAN_in_the_large_cell": 4.73}}], "by_fermi_level_in_HSE06": [{"fermi_level": "the valence band's top", "reaction": "C_Al(+3) + C_O(+6) + 2 e⁻ → C_Al–C_O(+7)", "doubt": "Undecided, since in HSE06 it would move by +2.0 eV with the rearranged states that aren't counted.", "binding_eV": {"HSE06": -0.13}}, {"fermi_level": "mid-gap", "reaction": "C_Al(+1) + C_O(-1) + e⁻ → C_Al–C_O(-1)", "binding_eV": {"HSE06": 4.7}}, {"fermi_level": "the conduction band's bottom", "reaction": "C_Al(-3) + C_O(-2) → C_Al–C_O(-3) + 2 e⁻", "binding_eV": {"HSE06": 0.31}}], "between_neutral_defects_in_HSE06": {"binding_eV": {"HSE06": 5.16}, "with_their_carriers_in_the_crystal": []}}, "stable_charges_in_HSE06": [7, 5, 4, 3, 0, -1, -3], "charge_transition_levels": [{"transition": "(+7/+5)", "above_valence_band_eV": {"HSE06": 0.03, "PBE0": 0.42, "r2SCAN": -0.95}, "below_conduction_band_in_HSE06_eV": 8.07}, {"transition": "(+5/+4)", "above_valence_band_eV": {"HSE06": 1.23, "PBE0": 1.61, "r2SCAN": 0.28, "r2SCAN_in_the_large_cell": 0.28}, "below_conduction_band_in_HSE06_eV": 6.88}, {"transition": "(+4/+3)", "above_valence_band_eV": {"HSE06": 1.47, "PBE0": 1.85, "r2SCAN": 0.56, "r2SCAN_in_the_large_cell": 0.58}, "below_conduction_band_in_HSE06_eV": 6.64}, {"transition": "(+3/0)", "above_valence_band_eV": {"HSE06": 3.08, "PBE0": 3.46, "r2SCAN": 2.11, "r2SCAN_in_the_large_cell": 2.11}, "below_conduction_band_in_HSE06_eV": 5.03}, {"transition": "(0/-1)", "above_valence_band_eV": {"HSE06": 3.52, "PBE0": 3.9, "r2SCAN": 2.8, "r2SCAN_in_the_large_cell": 2.8}, "below_conduction_band_in_HSE06_eV": 4.59}, {"transition": "(-1/-3)", "above_valence_band_eV": {"HSE06": 5.73, "PBE0": 6.12, "r2SCAN": 4.86, "r2SCAN_in_the_large_cell": 4.86}, "below_conduction_band_in_HSE06_eV": 2.38}], "levels_of_metastable_charges_between": [{"transition": "(+7/+6)", "above_valence_band_eV": {"HSE06": 3.07, "r2SCAN": 2.2}, "below_conduction_band_in_HSE06_eV": 5.04}, {"transition": "(+3/+2)", "above_valence_band_eV": {"HSE06": 3.57, "r2SCAN": 2.45}, "below_conduction_band_in_HSE06_eV": 4.54}, {"transition": "(+2/+1)", "above_valence_band_eV": {"HSE06": 2.72, "r2SCAN": 1.97}, "below_conduction_band_in_HSE06_eV": 5.39}, {"transition": "(+1/0)", "above_valence_band_eV": {"HSE06": 2.95, "r2SCAN": 1.92}, "below_conduction_band_in_HSE06_eV": 5.16}, {"transition": "(-1/-2)", "above_valence_band_eV": {"HSE06": 6.37, "r2SCAN": 5.38}, "below_conduction_band_in_HSE06_eV": 1.74}, {"transition": "(-2/-3)", "above_valence_band_eV": {"HSE06": 5.09, "r2SCAN": 4.34}, "below_conduction_band_in_HSE06_eV": 3.01}], "parts_alone": {"C_Al": {"stable_charges_in_HSE06": [3, 2, 1, 0, -1, -3], "charge_transition_levels": [{"transition": "(+3/+2)", "above_valence_band_eV": {"HSE06": 0.26, "PBE0": 0.63, "r2SCAN": -0.33, "r2SCAN_in_the_large_cell": -0.34}, "below_conduction_band_in_HSE06_eV": 7.85}, {"transition": "(+2/+1)", "above_valence_band_eV": {"HSE06": 0.6, "PBE0": 0.98, "r2SCAN": 0.0, "r2SCAN_in_the_large_cell": 0.03}, "below_conduction_band_in_HSE06_eV": 7.51}, {"transition": "(+1/0)", "above_valence_band_eV": {"HSE06": 4.75, "PBE0": 5.13, "r2SCAN": 3.79, "r2SCAN_in_the_large_cell": 3.77}, "below_conduction_band_in_HSE06_eV": 3.36}, {"transition": "(0/-1)", "above_valence_band_eV": {"HSE06": 5.03, "PBE0": 5.42, "r2SCAN": 4.3, "r2SCAN_in_the_large_cell": 4.29}, "below_conduction_band_in_HSE06_eV": 3.08}, {"transition": "(-1/-3)", "above_valence_band_eV": {"HSE06": 6.09, "PBE0": 6.47, "r2SCAN": 5.21, "r2SCAN_in_the_large_cell": 5.21}, "below_conduction_band_in_HSE06_eV": 2.02}], "levels_of_metastable_charges_between": [{"transition": "(-1/-2)", "above_valence_band_eV": {"HSE06": 6.22, "PBE0": 6.6, "r2SCAN": 5.25, "r2SCAN_in_the_large_cell": 5.25}, "below_conduction_band_in_HSE06_eV": 1.89}, {"transition": "(-2/-3)", "above_valence_band_eV": {"HSE06": 5.96, "PBE0": 6.34, "r2SCAN": 5.16, "r2SCAN_in_the_large_cell": 5.16}, "below_conduction_band_in_HSE06_eV": 2.15}]}, "C_O": {"stable_charges_in_HSE06": [6, 4, 3, 2, 0, -1, -2], "charge_transition_levels": [{"transition": "(+6/+4)", "above_valence_band_eV": {"HSE06": 1.12, "PBE0": 1.51, "r2SCAN": 0.09, "r2SCAN_in_the_large_cell": 0.1}, "below_conduction_band_in_HSE06_eV": 6.98}, {"transition": "(+4/+3)", "above_valence_band_eV": {"HSE06": 1.47, "PBE0": 1.85, "r2SCAN": 0.57, "r2SCAN_in_the_large_cell": 0.58}, "below_conduction_band_in_HSE06_eV": 6.64}, {"transition": "(+3/+2)", "above_valence_band_eV": {"HSE06": 2.31, "PBE0": 2.7, "r2SCAN": 1.52, "r2SCAN_in_the_large_cell": 1.52}, "below_conduction_band_in_HSE06_eV": 5.8}, {"transition": "(+2/0)", "above_valence_band_eV": {"HSE06": 2.83, "PBE0": 3.21, "r2SCAN": 1.86, "r2SCAN_in_the_large_cell": 1.86}, "below_conduction_band_in_HSE06_eV": 5.28}, {"transition": "(0/-1)", "above_valence_band_eV": {"HSE06": 3.75, "PBE0": 4.14, "r2SCAN": 3.03, "r2SCAN_in_the_large_cell": 3.03}, "below_conduction_band_in_HSE06_eV": 4.35}, {"transition": "(-1/-2)", "above_valence_band_eV": {"HSE06": 5.39, "PBE0": 5.78, "r2SCAN": 4.77, "r2SCAN_in_the_large_cell": 4.76}, "below_conduction_band_in_HSE06_eV": 2.72}], "levels_of_metastable_charges_between": [{"transition": "(+6/+5)", "above_valence_band_eV": {"HSE06": 1.87, "r2SCAN": 0.78}, "below_conduction_band_in_HSE06_eV": 6.23}, {"transition": "(+5/+4)", "above_valence_band_eV": {"HSE06": 0.38, "r2SCAN": -0.59}, "below_conduction_band_in_HSE06_eV": 7.73}, {"transition": "(+2/+1)", "above_valence_band_eV": {"HSE06": 2.85, "PBE0": 3.23, "r2SCAN": 1.84, "r2SCAN_in_the_large_cell": 1.85}, "below_conduction_band_in_HSE06_eV": 5.26}, {"transition": "(+1/0)", "above_valence_band_eV": {"HSE06": 2.81, "PBE0": 3.19, "r2SCAN": 1.87, "r2SCAN_in_the_large_cell": 1.87}, "below_conduction_band_in_HSE06_eV": 5.3}]}}, "states": [{"method": "HSE06", "charge": 7, "stable_for_fermi_levels_eV": [0.0, 0.03], "net_spin_μB": 0, "structure": "One O lies 0.79 Å from a 6-fold site of Al, with 2 C at 1.38 to 1.45 Å, 8 O at 2.20 to 2.67 Å and 2 Al at 2.82 to 2.84 Å. One C lies 0.75 Å from a 6-fold site of Al, with 4 O at 1.37 to 1.45 Å. One C lies between the sites, with 4 O at 1.34 to 1.41 Å. A 4-fold site of O is empty, 1.50 Å from the O, 2.27 Å from the C and 2.21 Å from the C. A 4-fold site of O is empty, 1.51 Å from the O, 2.25 Å from the C and 2.14 Å from the C. The two empty sites are 2.87 Å apart. Of the host's other atoms, these have drawn apart: O–Al from 1.97 to 2.80 Å and Al–O from 1.97 to 2.77 Å.", "energy_eV": {"HSE06": 603.107}, "of_which_Kumagai_Oba_correction_eV": 7.483, "nearest_atoms": ["O -0.06 0.08 -0.04", "C 0.10 -0.19 1.38", "C 0.45 -0.82 -0.95", "O 1.03 -1.84 -0.30", "O 1.40 -0.18 1.81", "O -0.59 0.86 1.95", "O -0.49 -1.36 1.82", "O -0.52 -1.34 -1.83", "O 1.36 -0.23 -1.85", "Al 2.64 1.20 -1.54", "Al -2.37 -1.85 -1.11", "Al -2.36 1.22 1.18", "Al -0.03 2.65 -1.18", "Al 2.66 1.15 1.23", "Al -2.36 1.20 -1.67", "Al 0.11 -0.26 3.74", "O -3.60 1.03 -0.24", "O 3.13 2.32 -0.18", "O -1.52 2.28 -0.18", "O 3.16 -0.12 -0.18", "Al 2.74 -1.73 -1.02", "Al 0.25 -3.24 -1.52", "Al 0.04 -0.14 -3.32", "O 1.53 2.43 -2.29", "O -2.87 -0.45 -2.32", "O -3.08 -0.28 1.88"]}, {"method": "HSE06", "charge": 6, "stable_for_fermi_levels_eV": null, "net_spin_μB": 1, "structure": "One O lies 0.83 Å from a 6-fold site of Al, with 2 C at 1.37 to 1.45 Å, 8 O at 2.20 to 2.73 Å and 1 Al at 2.71 Å. One C lies 0.73 Å from a 6-fold site of Al, with 4 O at 1.37 to 1.45 Å. One C lies between the sites, with 4 O at 1.34 to 1.42 Å. A 4-fold site of O is empty, 1.77 Å from the O, 2.30 Å from the C and 2.28 Å from the C. A 4-fold site of O is empty, 1.26 Å from the O, 2.20 Å from the C and 2.09 Å from the C. The two empty sites are 2.87 Å apart. Of the host's other atoms, these have drawn apart: O–Al from 1.97 to 2.82 Å and Al–O from 1.97 to 2.69 Å. Its largest moments, in μB, are 0.31 on Al, 0.15 on Al and 0.13 on Al.", "energy_eV": {"HSE06": 606.176}, "of_which_Kumagai_Oba_correction_eV": 5.497}, {"method": "HSE06", "charge": 5, "stable_for_fermi_levels_eV": [0.03, 1.23], "net_spin_μB": 0, "structure": "One C lies 0.86 Å from a 6-fold site of Al, with 3 O at 1.34 to 1.43 Å and 1 C at 1.49 Å. One C lies 0.83 Å from a 6-fold site of Al, with 2 O at 1.23 to 1.28 Å and 1 C at 1.49 Å. A 4-fold site of O is empty, 2.56 Å from the C and 2.06 Å from the C. Those two atoms are 1.49 Å apart.", "energy_eV": {"HSE06": 603.174}, "of_which_Kumagai_Oba_correction_eV": 3.896, "nearest_atoms": ["C 0.17 1.08 0.53", "C -0.81 0.00 0.23", "O -1.62 0.19 -0.67", "O -0.87 -0.90 1.14", "O 0.68 1.80 -0.47", "O 1.19 0.62 1.36", "O -0.75 1.75 1.40", "Al 2.52 -0.94 -1.75", "Al -0.13 -2.64 0.55", "Al -0.14 -2.49 -2.28", "Al 2.42 1.90 0.58", "O 0.66 -3.54 -0.83", "O -1.46 -2.39 -0.80", "O 1.48 -2.33 1.27", "O 1.56 -2.19 -2.88", "Al -0.05 0.49 3.04"], "next_state_found": {"method": "HSE06", "higher_by_eV": {"HSE06": 0.14}, "net_spin_μB": 0, "structure": "One C lies 0.75 Å from a 6-fold site of Al, with 2 O at 1.25 to 1.27 Å and 1 C at 1.48 Å. One C lies 0.87 Å from a 6-fold site of Al, with 3 O at 1.33 to 1.45 Å and 1 C at 1.48 Å. A 4-fold site of O is empty, 2.11 Å from the C and 2.41 Å from the C. Those two atoms are 1.48 Å apart."}}, {"method": "HSE06", "charge": 4, "stable_for_fermi_levels_eV": [1.23, 1.47], "net_spin_μB": 1, "structure": "One C lies 0.80 Å from a 6-fold site of Al, with 3 O at 1.35 to 1.45 Å and 1 C at 1.48 Å. One C lies 0.77 Å from a 6-fold site of Al, with 2 O at 1.32 to 1.38 Å and 1 C at 1.48 Å. A 4-fold site of O is empty, 2.49 Å from the C and 1.83 Å from the C. Those two atoms are 1.48 Å apart. Its largest moments, in μB, are 0.62 on C.", "energy_eV": {"HSE06": 604.399}, "of_which_Kumagai_Oba_correction_eV": 2.444, "nearest_atoms": ["C 0.14 1.08 0.55", "C -0.72 -0.06 0.16", "O -1.78 0.33 -0.53", "O 0.65 1.86 -0.43", "O -0.93 -0.83 1.29", "O 1.17 0.66 1.40", "O -0.78 1.77 1.44", "Al 2.45 -0.88 -1.68", "Al -0.21 -2.48 0.65", "Al -0.20 -2.41 -2.18", "Al 2.36 1.96 0.63", "O 0.59 -3.45 -0.74", "O -1.55 -2.32 -0.73", "Al -0.13 0.53 3.00", "O 1.50 -2.13 -2.82", "O 1.44 -2.29 1.36"], "next_state_found": {"method": "HSE06", "higher_by_eV": {"HSE06": 0.27}, "net_spin_μB": 1, "structure": "One C lies 0.73 Å from a 6-fold site of Al, with 2 O at 1.35 to 1.38 Å and 1 C at 1.48 Å. One C lies 0.80 Å from a 6-fold site of Al, with 3 O at 1.35 to 1.44 Å and 1 C at 1.48 Å. A 4-fold site of O is empty, 1.78 Å from the C and 2.35 Å from the C. Those two atoms are 1.48 Å apart. Its largest moments, in μB, are 0.59 on C, 0.10 on O and 0.10 on O."}}, {"method": "HSE06", "charge": 3, "stable_for_fermi_levels_eV": [1.47, 3.08], "net_spin_μB": 0, "structure": "One C lies 0.62 Å from a 6-fold site of Al, with 3 O at 1.37 to 1.48 Å and 1 C at 1.50 Å. One C lies 0.90 Å from a 6-fold site of Al, with 2 O at 1.46 to 1.48 Å, 1 C at 1.50 Å and 1 Al at 2.16 Å. A 4-fold site of O is empty, 2.39 Å from the C and 1.51 Å from the C. Those two atoms are 1.50 Å apart.", "energy_eV": {"HSE06": 605.866}, "of_which_Kumagai_Oba_correction_eV": 1.345, "nearest_atoms": ["C 0.56 -1.09 -0.09", "C -0.10 0.16 -0.57", "O -0.35 -1.90 0.53", "O 1.76 -0.79 0.58", "O -1.13 -0.40 -1.46", "O 0.85 0.72 -1.56", "O 1.01 -1.79 -1.33", "Al -2.26 0.81 1.60", "Al 0.25 2.29 -0.69", "Al 0.33 2.29 2.09", "O 1.64 2.14 0.65", "O -0.47 3.36 0.68", "Al 2.77 -2.00 -0.65", "Al 0.26 -0.51 -2.97", "O -1.36 2.04 2.77"], "next_state_found": {"method": "HSE06", "higher_by_eV": {"HSE06": 0.08}, "net_spin_μB": 0, "structure": "One C lies 0.89 Å from a 6-fold site of Al, with 1 C at 1.41 Å, 2 O at 1.42 to 1.43 Å and 1 Al at 2.23 Å. One C lies 0.56 Å from a 6-fold site of Al, with 2 O at 1.30 to 1.31 Å and 1 C at 1.41 Å. A 4-fold site of O is empty, 1.50 Å from the C and 2.03 Å from the C. Those two atoms are 1.41 Å apart."}}, {"method": "HSE06", "charge": 2, "stable_for_fermi_levels_eV": null, "net_spin_μB": 1, "structure": "One C lies between the sites, with 1 O at 1.42 Å, 1 C at 1.44 Å and 1 Al at 2.21 Å. One C lies 0.65 Å from a 6-fold site of Al, with 2 O at 1.29 to 1.30 Å and 1 C at 1.44 Å. A 4-fold site of O is empty, 1.07 Å from the C and 1.93 Å from the C. Those two atoms are 1.44 Å apart. Its largest moments, in μB, are 0.56 on C and 0.12 on O.", "energy_eV": {"HSE06": 609.432}, "of_which_Kumagai_Oba_correction_eV": 0.576}, {"method": "HSE06", "charge": 1, "stable_for_fermi_levels_eV": null, "net_spin_μB": 0, "structure": "One C lies 0.87 Å from a 4-fold site of O, with 1 C at 1.40 Å, 1 O at 1.54 Å and 2 Al at 2.07 to 2.21 Å. One C lies 0.70 Å from a 6-fold site of Al, with 2 O at 1.32 to 1.34 Å and 1 C at 1.40 Å. Those two atoms are 1.40 Å apart.", "energy_eV": {"HSE06": 612.151}, "of_which_Kumagai_Oba_correction_eV": 0.121}, {"method": "HSE06", "charge": 0, "stable_for_fermi_levels_eV": [3.08, 3.52], "net_spin_μB": 1, "structure": "One C lies 0.37 Å from a 4-fold site of O, with 1 C at 1.35 Å, 3 Al at 2.06 to 2.23 Å and 3 O at 2.35 to 2.60 Å. One C lies 0.86 Å from a 6-fold site of Al, with 1 C at 1.35 Å and 2 O at 1.35 to 1.36 Å. Those two atoms are 1.35 Å apart. Its largest moments, in μB, are 0.69 on C.", "energy_eV": {"HSE06": 615.097}, "of_which_Kumagai_Oba_correction_eV": 0, "nearest_atoms": ["C -0.67 -0.02 -0.01", "C 0.67 0.02 0.01", "O 1.34 1.20 0.03", "O 1.41 -1.12 0.07", "Al -1.79 1.44 0.91", "Al -1.65 -1.33 -1.40", "Al -1.81 -1.37 1.36", "O -1.02 -2.60 0.01"]}, {"method": "HSE06", "charge": -1, "stable_for_fermi_levels_eV": [3.52, 5.73], "net_spin_μB": 0, "structure": "One C lies 0.89 Å from a 6-fold site of Al, with 1 C at 1.32 Å and 2 O at 1.41 to 1.43 Å. One C lies on a 4-fold site of O, with 1 C at 1.32 Å, 3 Al at 1.94 to 2.08 Å and 2 O at 2.41 to 2.43 Å. Those two atoms are 1.32 Å apart.", "energy_eV": {"HSE06": 618.612}, "of_which_Kumagai_Oba_correction_eV": 0.21, "nearest_atoms": ["C 0.66 0.03 -0.01", "C -0.66 -0.03 0.01", "O 1.39 1.23 0.03", "O 1.50 -1.12 0.00", "Al -1.66 1.45 0.77", "Al -1.66 -1.33 1.26", "Al -1.51 -1.33 -1.38"], "next_state_found": {"method": "HSE06", "higher_by_eV": {"HSE06": 0.12}, "net_spin_μB": 0, "structure": "One C lies on a 4-fold site of O, with 1 C at 1.23 Å, 3 Al at 2.01 to 2.11 Å and 2 O at 2.47 to 2.61 Å. One C lies 0.99 Å from a 6-fold site of Al, with 1 C at 1.23 Å and 1 O at 1.27 Å. Those two atoms are 1.23 Å apart."}}, {"method": "HSE06", "charge": -2, "stable_for_fermi_levels_eV": null, "net_spin_μB": 1, "structure": "One C lies 0.72 Å from a 6-fold site of Al, with 1 C at 1.30 Å and 1 O at 1.42 Å. One C lies on a 4-fold site of O, with 1 C at 1.30 Å and 3 Al at 1.92 to 2.05 Å. Those two atoms are 1.30 Å apart. Its largest moments, in μB, are 0.67 on C.", "energy_eV": {"HSE06": 624.981}, "of_which_Kumagai_Oba_correction_eV": 0.747}, {"method": "HSE06", "charge": -3, "stable_for_fermi_levels_eV": [5.73, 8.11], "net_spin_μB": 0, "structure": "One C lies on a 4-fold site of O, with 1 C at 1.24 Å and 3 Al at 1.96 to 2.12 Å. One C lies between the sites, with 1 C at 1.24 Å, 3 Al at 2.06 to 2.37 Å and 4 O at 2.32 to 2.35 Å. A 6-fold site of Al is empty, 1.76 Å from the C and 1.62 Å from the C. Those two atoms are 1.24 Å apart.", "energy_eV": {"HSE06": 630.073}, "of_which_Kumagai_Oba_correction_eV": 1.577, "nearest_atoms": ["C -0.40 0.77 -0.01", "C 0.04 -0.11 0.75", "Al 0.40 2.00 -1.32", "Al -2.14 0.68 0.99", "Al 0.31 -0.61 2.73", "O 2.22 -0.77 0.16", "O -0.73 -2.22 0.15", "O 1.11 -1.99 -2.19", "Al 0.37 2.14 1.42", "O -1.20 -0.65 -2.22", "O 1.15 0.71 -2.25", "O 1.39 0.86 2.37", "O -1.52 -0.62 2.39", "Al 0.36 -0.65 -3.20"], "next_state_found": {"method": "HSE06", "higher_by_eV": {"HSE06": 0.42}, "net_spin_μB": 0, "structure": "One Al lies between the sites, with 4 O at 1.70 to 1.92 Å and 1 C at 1.94 Å. One C lies on a 4-fold site of O, with 1 C at 1.22 Å and 3 Al at 1.93 to 2.04 Å. One C lies 0.81 Å from a 6-fold site of Al, with 1 C at 1.22 Å, 2 Al at 1.94 to 2.44 Å and 4 O at 2.37 to 2.50 Å. A 6-fold site of Al is empty, 1.35 Å from the Al, 3.66 Å from the C and 2.75 Å from the C."}}, {"method": "HSE06", "charge": -4, "stable_for_fermi_levels_eV": null, "net_spin_μB": 1, "structure": "One C lies on a 4-fold site of O, with 1 C at 1.30 Å and 3 Al at 1.90 to 2.09 Å. One C lies between the sites, with 1 C at 1.30 Å, 3 Al at 1.91 to 2.44 Å and 3 O at 2.31 to 2.46 Å. A 6-fold site of Al is empty, 1.89 Å from the C and 1.54 Å from the C. Those two atoms are 1.30 Å apart. Of the host's other atoms, these have drawn apart: Al–O from 1.97 to 2.57 Å and Al–O from 1.97 to 2.56 Å. Its largest moments, in μB, are 0.56 on C and 0.11 on C.", "energy_eV": {"HSE06": 638.422}, "of_which_Kumagai_Oba_correction_eV": 2.754}, {"method": "HSE06", "charge": -5, "stable_for_fermi_levels_eV": null, "net_spin_μB": 0, "structure": "One C lies on a 4-fold site of O, with 1 C at 1.37 Å and 3 Al at 1.90 to 2.04 Å. One C lies between the sites, with 1 C at 1.37 Å, 3 Al at 1.88 to 2.12 Å and 2 O at 2.27 Å. A 6-fold site of Al is empty, 1.84 Å from the C and 1.73 Å from the C. Those two atoms are 1.37 Å apart. Of the host's other atoms, these have drawn apart: Al–O from 1.97 to 2.63 Å, O–Al from 1.97 to 2.63 Å and Al–O from 1.97 to 2.56 Å.", "energy_eV": {"HSE06": 646.602}, "of_which_Kumagai_Oba_correction_eV": 4.275}], "search": {"charges_tried": [-7, -6, -5, -4, -3, -2, -1, 0, 1, 2, 3, 4, 5, 6, 7, 8], "r2SCAN_relaxations_in_the_small_cell": 899, "r2SCAN_relaxations_in_the_main_cell": 101, "HSE06_relaxations": 44}, "host_crystal": {"lattice": "relaxed in r²SCAN", "primitive_cell_Å": ["-4.7587 0.0000 0.0000", "2.3794 -4.1212 0.0000", "-2.3794 1.3737 4.3315"], "atoms_Å": ["Al -4.7587 0.0000 1.9243", "Al 0.0000 -2.7474 2.4072", "Al -2.3794 -1.3737 0.2415", "Al -2.3794 -1.3737 4.0901", "O -3.3008 0.0000 3.2487", "O -1.4579 -2.7474 1.0829", "O -3.1083 -2.8586 3.2487", "O -1.6504 0.1112 1.0829", "O -0.7289 -1.2626 3.2487", "O -4.0298 -1.4849 1.0829"], "static_permittivity_in_r2SCAN_xx_yy_zz": [9.3, 9.3, 11.3], "supercells": {"small": {"atoms": 80, "nearest_image_Å": 9.5}, "main": {"atoms": 190, "nearest_image_Å": 12.7, "matrix": [[-2, -3, -1], [0, 2, -1], [3, 0, -1]], "k_point": [0.23, -0.23, -0.25]}, "large": {"atoms": 380, "nearest_image_Å": 16.1}}}, "notes_on_the_results": {"notes_with_values_in_HSE06_unless_they_name_another_method": ["C_Al–C_O(+7) has more of the host's atoms off their sites than at -1, so its further carriers may be held by the rearranged host as much as by the defect.", "C_Al–C_O(+7) has a charge correction of 7.5 eV, so its energy is less sure.", "C_Al–C_O(+7) fits a point charge poorly, so its correction may be off by 0.3 eV, by a rough estimate.", "C_Al–C_O(+5) has a charge correction of 3.9 eV, so its energy is less sure.", "C_Al–C_O(+5) fits a point charge poorly, so its correction may be off by 0.2 eV, by a rough estimate.", "C_Al–C_O(-7) has a state in which atoms of the host have left their sites, which isn't counted, whether the host or a guest holds the further electrons. It would lie under the more positive charges for a Fermi level above 7.84 eV.", "C_Al–C_O(-5) has a state in which atoms of the host have left their sites, which isn't counted, whether the host or a guest holds the further electrons. It would lie under the more positive charges for a Fermi level above 7.62 eV.", "C_Al–C_O(+4) has a state in which atoms of the host have joined or left their sites, which isn't counted, whether the host or a guest holds the further holes. It would lie under the less positive charges for a Fermi level below 1.83 eV. The state that is given lies 0.36 eV above it.", "C_Al–C_O(+5) has a state in which atoms of the host have joined or left their sites, which isn't counted, whether the host or a guest holds the further holes. It would lie under the less positive charges for a Fermi level below 1.90 eV. The state that is given lies 1.10 eV above it.", "C_Al–C_O(+7) has a state in which atoms of the host have joined or left their sites, which isn't counted, whether the host or a guest holds the further holes. It would lie under the less positive charges for a Fermi level below 1.02 eV. The state that is given lies 1.96 eV above it.", "C_Al(-3) has another spin within 0.1 eV, so its spin is undecided.", "C_Al(-3) has more of the host's atoms off their sites than at +1, so its further carriers may be held by the rearranged host as much as by the defect.", "C_Al(-5) has a state in which atoms of the host have left their sites, which isn't counted, whether the host or a guest holds the further electrons. It would lie under the more positive charges for a Fermi level above 6.60 eV.", "C_Al(-4) has a state in which atoms of the host have left their sites, which isn't counted, whether the host or a guest holds the further electrons. It would lie under the more positive charges for a Fermi level above 6.11 eV.", "C_O(+6) has a charge correction of 5.9 eV, so its energy is less sure.", "C_O(+6) fits a point charge poorly, so its correction may be off by 0.3 eV, by a rough estimate.", "C_O(+4) has a charge correction of 2.7 eV, so its energy is less sure.", "C_O(+5) has a state in which atoms of the host have joined or left their sites, which isn't counted, whether the host or a guest holds the further holes. It would lie under the less positive charges for a Fermi level below 1.64 eV.", "The search of C_Al–C_O went no further than +8, its own limit, though its parts alone reach +9 in all, so near the valence band a level may be missing and the binding too weak."]}, "run_times": ["search of many r²SCAN relaxations, four at a time, in the small cell, 20 runs (80 atoms): 549 to 1,210 s each on 16 vCPUs (AMD EPYC).", "r²SCAN relaxation, in the main cell, 108 runs: 32 to 299 s each on 8 vCPUs (AMD EPYC, Intel Xeon).", "HSE06 band edges, in the primitive cell (10 atoms): 9 s on 32 vCPUs (AMD EPYC).", "r²SCAN band edges, in the primitive cell, 2 runs (10 atoms): 8 to 29 s each on 32 vCPUs (AMD EPYC).", "HSE06 relaxation, in the main cell, 45 runs: 5 to 15 s each on one H100.", "r²SCAN relaxation, in the large cell: 32 s on 32 vCPUs (AMD EPYC).", "r²SCAN relaxation, in the large cell, 8 runs: 5 to 9 s each on one H100.", "PBE0 relaxation, in the main cell, 9 runs: 5 to 8 s each on one H100.", "PBE0 band edges, in the primitive cell (10 atoms): 10 s on 32 vCPUs (AMD EPYC)."]}